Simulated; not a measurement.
{"formula": "Cs2Fe2P3O8F7", "space_group": "Aea2", "property": "phonon spectrum", "method": {"name": "harmonic phonons by finite displacements in r²SCAN+U", "program": "Our DFT code for the forces and phonopy 4.13 for the interpolation, with our own scripts for the force constants and sums", "known_error": "In our tests of r²SCAN, 11 of 136 crystals with a measured structure had an imaginary mode, and in 7 crystals whose lowest mode was at 20i to 73i cm⁻¹, VASP's lay within 9 cm⁻¹ of it."}, "notes": ["The force constants are from frozen waves at 6 distinct wavevectors, on a superlattice that is at least 16 Å across.", "The LO–TO splitting is from Born charges and ε∞ found by perturbation theory in our DFT code with PBEsol+U, on the crystal as relaxed in PBEsol+U, with a U of 3.5 eV on Fe, so the longitudinal modes and the highest frequency are less sure than the rest.", "The optical frequencies at Γ are without the shift of the longitudinal modes.", "The zone's boundary is listed only where a wave doubles the cell.", "The dispersion's lines are in the reciprocal axes of the conventional cell, and run from Γ up to the wave that doubles the primitive cell. A point with * is interpolated, which is least sure for the lowest branches, and can make a real mode imaginary. At ζ = 0 the longitudinal modes have their shift for that direction. Only the lowest and the highest modes are listed, and … stands for the rest.", "A negative frequency is an imaginary one.", "Wavevectors q are in the reciprocal axes of the conventional cell.", "The remaining notes are on the crystal's structure and ground state.", "In our tests on oxides, the gap in r²SCAN with a U missed measured ones by 0.5 eV on average, and was about as often too wide as too narrow.", "r²SCAN+U can choose the wrong magnetic order, or give one to a crystal that really has none."], "caution": "Some of these results are doubtful; see the notes after them.", "values": {"has_imaginary_modes": true, "most_imaginary_frequency_cm-1": -42, "most_imaginary_at": "q = (0, 0, 1)", "highest_frequency_cm-1": 1311, "optical_frequencies_at_gamma_cm-1": [-25, -23, -7, 23, 32, 36, 42, 43, 45, 48, 48, 50, 52, 57, 69, 72, 73, 75, 82, 83, 89, 95, 98, 99, 104, 106, 107, 113, 119, 123, 130, 135, 138, 143, 147, 150, 152, 154, 166, 169, 171, 178, 184, 184, 190, 193, 197, 199, 199, 201, 202, 221, 221, 222, 229, 233, 238, 238, 241, 261, 263, 267, 270, 275, 277, 293, 296, 318, 319, 352, 363, 370, 371, 380, 382, 384, 384, 399, 408, 415, 417, 423, 425, 484, 486, 499, 500, 502, 505, 508, 513, 514, 516, 527, 532, 533, 542, 544, 549, 568, 570, 572, 580, 581, 582, 806, 806, 808, 809, 866, 866, 899, 908, 1056, 1062, 1064, 1069, 1112, 1118, 1120, 1136, 1137, 1149, 1157, 1172, 1175, 1237, 1300, 1301], "highest_longitudinal_frequency_at_gamma_cm-1": 1311, "frequencies_at_zone_boundary_cm-1": {"q = (0, 0, 1)": [-42, -25, -21, 21, 28, 34, 38, 38, 42, 43, 43, 46, 46, 52, 53, 54, 58, 68, 71, 72, 77, 87, 88, 94, 94, 97, 100, 100, 108, 109, 112, 119, 130, 130, 142, 145, 146, 150, 152, 153, 157, 167, 170, 171, 172, 182, 184, 184, 185, 190, 196, 204, 205, 206, 218, 220, 224, 229, 231, 236, 236, 241, 261, 263, 268, 272, 275, 276, 289, 292, 322, 324, 350, 362, 370, 371, 379, 382, 385, 386, 394, 406, 414, 420, 423, 423, 481, 484, 502, 505, 507, 507, 510, 512, 523, 523, 533, 538, 542, 542, 545, 553, 559, 559, 582, 584, 584, 590, 805, 809, 810, 827, 865, 872, 899, 908, 1056, 1062, 1063, 1071, 1116, 1120, 1121, 1136, 1138, 1145, 1172, 1175, 1181, 1231, 1301, 1305], "q = (0, 1/2, 1/2)": [-30, -30, 19, 19, 29, 29, 39, 39, 45, 45, 48, 48, 50, 50, 59, 59, 61, 61, 69, 69, 80, 80, 84, 84, 93, 93, 99, 99, 104, 104, 116, 116, 132, 132, 139, 139, 141, 141, 156, 156, 163, 163, 172, 172, 179, 179, 186, 186, 190, 190, 192, 192, 211, 211, 217, 217, 227, 227, 233, 233, 248, 248, 254, 254, 263, 263, 285, 285, 302, 302, 323, 323, 354, 354, 374, 374, 383, 383, 386, 386, 405, 405, 416, 416, 429, 429, 483, 483, 501, 501, 504, 504, 513, 513, 519, 519, 531, 531, 541, 541, 549, 549, 568, 568, 578, 578, 583, 583, 808, 808, 813, 813, 866, 866, 903, 903, 1059, 1059, 1067, 1067, 1115, 1115, 1135, 1135, 1145, 1145, 1160, 1160, 1228, 1228, 1306, 1306], "q = (1/2, 1/2, 1/2)": [-29, -29, 28, 28, 30, 30, 37, 37, 45, 45, 49, 49, 51, 51, 58, 58, 65, 65, 69, 69, 76, 76, 86, 86, 89, 89, 104, 104, 106, 106, 115, 115, 127, 127, 135, 135, 146, 146, 157, 157, 164, 164, 171, 171, 179, 179, 189, 189, 194, 194, 199, 199, 202, 202, 212, 212, 222, 222, 240, 240, 250, 250, 258, 258, 262, 262, 283, 283, 296, 296, 323, 323, 355, 355, 377, 377, 380, 380, 385, 385, 407, 407, 412, 412, 431, 431, 484, 484, 500, 500, 505, 505, 513, 513, 521, 521, 530, 530, 539, 539, 550, 550, 568, 568, 578, 578, 582, 582, 809, 809, 812, 812, 866, 866, 904, 904, 1060, 1060, 1066, 1066, 1116, 1116, 1126, 1126, 1148, 1148, 1167, 1167, 1227, 1227, 1306, 1306], "q = (1/2, 0, 1)": [-29, -29, 24, 24, 29, 29, 37, 37, 42, 42, 46, 46, 50, 50, 57, 57, 66, 66, 69, 69, 85, 85, 86, 86, 89, 89, 100, 100, 105, 105, 117, 117, 126, 126, 145, 145, 150, 150, 155, 155, 164, 164, 169, 169, 177, 177, 182, 182, 189, 189, 203, 203, 208, 208, 216, 216, 228, 228, 237, 237, 246, 246, 251, 251, 264, 264, 276, 276, 302, 302, 323, 323, 355, 355, 373, 373, 379, 379, 384, 384, 399, 399, 419, 419, 424, 424, 484, 484, 501, 501, 508, 508, 510, 510, 525, 525, 534, 534, 545, 545, 549, 549, 559, 559, 584, 584, 584, 584, 806, 806, 819, 819, 867, 867, 905, 905, 1058, 1058, 1067, 1067, 1117, 1117, 1130, 1130, 1145, 1145, 1169, 1169, 1212, 1212, 1303, 1303], "q = (1/2, 0, 0)": [-24, -24, 13, 13, 29, 29, 35, 35, 41, 41, 42, 42, 50, 50, 59, 59, 64, 64, 67, 67, 74, 74, 81, 81, 96, 96, 101, 101, 109, 109, 113, 113, 124, 124, 139, 139, 145, 145, 150, 150, 166, 166, 174, 174, 179, 179, 187, 187, 192, 192, 197, 197, 211, 211, 217, 217, 231, 231, 235, 235, 244, 244, 252, 252, 264, 264, 274, 274, 316, 316, 331, 331, 358, 358, 371, 371, 381, 381, 383, 383, 405, 405, 424, 424, 426, 426, 490, 490, 499, 499, 503, 503, 510, 510, 516, 516, 529, 529, 538, 538, 546, 546, 569, 569, 576, 576, 582, 582, 806, 806, 809, 809, 866, 866, 909, 909, 1059, 1059, 1067, 1067, 1114, 1114, 1129, 1129, 1152, 1152, 1169, 1169, 1231, 1231, 1301, 1301]}, "dispersion_cm-1": {"(ζ, 0, 0)": {"ζ = 0": [-23, -23, -7, 0, 0, 0, 23, 35, 36, 42, 43, 45, 48, 48, 50, 52, 57, "…", 1172, 1225, 1237, 1300, 1302], "ζ = 1/4*": [-24, -22, -3, 11, 16, 28, 29, 36, 39, 41, 42, 44, 49, 50, 52, "…", 1171, 1227, 1235, 1300, 1301], "ζ = 3/8*": [-24, -23, 10, 13, 23, 31, 33, 37, 38, 42, 43, 44, 50, 50, 56, 56, "…", 1170, 1229, 1234, 1300, 1301], "ζ = 1/2": [-24, -24, 13, 13, 29, 29, 35, 35, 41, 41, 42, 42, 50, 50, 59, 59, 64, 64, 67, 67, 74, 74, 81, 81, 96, 96, 101, 101, 109, 109, "…", 1129, 1129, 1152, 1152, 1169, 1169, 1231, 1231, 1301, 1301]}, "(0, ζ, 0)": {"ζ = 0": [-25, -23, -7, 0, 0, 0, 23, 32, 36, 42, 44, 45, 48, 50, 52, 54, 57, "…", 1175, 1224, 1237, 1301, 1311], "ζ = 1/2*": [-32, -25, -15, 14, 26, 32, 41, 44, 44, 47, 48, 48, 49, 50, 52, "…", 1162, 1226, 1231, 1304, 1309], "ζ = 1": [-42, -25, -21, 21, 28, 34, 38, 38, 42, 43, 43, 46, 46, 52, 53, "…", 1175, 1181, 1231, 1301, 1305]}, "(0, 0, ζ)": {"ζ = 0": [-25, -23, -7, 0, 0, 0, 23, 32, 36, 42, 43, 45, 48, 50, 52, 52, 57, "…", 1175, 1180, 1237, 1300, 1301], "ζ = 1/2*": [-37, -26, -6, 16, 20, 28, 32, 32, 38, 42, 45, 46, 48, 51, 52, "…", 1175, 1180, 1234, 1301, 1303], "ζ = 1": [-42, -25, -21, 21, 28, 34, 38, 38, 42, 43, 43, 46, 46, 52, 53, "…", 1175, 1181, 1231, 1301, 1305]}}, "density_of_states": {"bin_width_cm-1": 100, "percent_of_modes": [19, 19, 13, 9, 6, 15, 0, 0, 5, 1, 3, 6, 1, 2], "percent_imaginary": 1.6}, "mean_frequency_cm-1": null, "zero_point_energy_meV_per_atom": null, "vibrational_entropy_J_per_K_mol_atoms": null, "isochoric_heat_capacity_J_per_K_mol_atoms": null}, "structure": {"cell": {"a": 11.786, "b": 8.37, "c": 14.15}, "sites": [["Cs", "8b", 0.161, 0.1309, 0], ["Fe", "8b", 0.0653, 0.2856, 0.3115], ["P", "4a", 0, 0, 0.626], ["P", "8b", 0.1704, 0.421, 0.7686], ["O", "8b", 0.0191, 0.3468, 0.1755], ["O", "8b", 0.0892, 0.3146, 0.822], ["O", "8b", 0.1316, 0.0918, 0.2559], ["O", "8b", 0.2098, 0.4103, 0.3049], ["F", "4a", 0, 0, 0.8483], ["F", "8b", 0.0907, 0.2601, 0.441], ["F", "8b", 0.0994, 0.0178, 0.5551], ["F", "8b", 0.1758, 0.356, 0.6637]], "relaxed_in": "r²SCAN+U (U = 2.5 eV on Fe)", "starting_structure": "a calculated one from the Materials Project"}, "ground_state": {"method": "r²SCAN+U", "program": "our DFT code", "energy_above_hull_meV_per_atom": 10, "magnetic_order": "antiferromagnetic"}, "notes_on_the_results": {"notes": ["There are imaginary modes at 6 of the 6 wavevectors that were calculated. The lowest calculated mode is 42i cm⁻¹ at the zone-boundary point q = (0, 0, 1). It has 61% of its kinetic energy on F and 21% on O. F moves furthest. So the crystal would distort at 0 K, unless zero-point motion prevents it. Heat can make such a structure stable, which harmonic phonons can't show.", "The sums over the modes don't count as values, since they need every mode to be real. With every imaginary mode, which is 1.6% of all, taken as a real one of the same size, the sums over the zone give a mean frequency of 401 cm⁻¹, a zero-point energy of 74.5 meV per atom, and at 298 K an entropy of 24.8 and a heat capacity of 18.2 J/(K·mol of atoms). The lowest gap in the spectrum runs from 340 to 350 cm⁻¹.", "The forces are those of its calculated antiferromagnetic order at 0 K."]}, "run_times": {"this_property": ["Our DFT code, r²SCAN+U single point, 303 runs (spin-polarised): from 30 s (44 atoms, 32 k-points) to 8.3 min (88 atoms, 16 k-points) on 16 vCPUs, summing to 9.1 h.", "Our DFT code, PBEsol+U single point, 2 runs (44 atoms, spin-polarised): 32 s (18 k-points) and 1.7 min (60 k-points) on 16 vCPUs (Intel Xeon).", "Our DFT code, PBEsol+U relaxation (44 atoms, 18 k-points, spin-polarised, 9 steps): 81 s on 16 vCPUs (Intel Xeon).", "Our DFT code, PBEsol+U single point with band energies, 2 runs (44 atoms, 60 k-points, spin-polarised): 1.7 min (bands at 16 k-points) and 3.4 min (bands at 59 k-points) on 16 vCPUs (Intel Xeon).", "Our DFT code, PBEsol+U DFPT permittivity and Born charges with their ground state (44 atoms, 24 k-points, further k-points of its own for the field's response, spin-polarised): 4.2 min on 16 vCPUs (Intel Xeon).", "phonopy, phonon spectrum and thermal properties from given force constants (44 atoms): 12 s on 4 vCPUs (AMD EPYC).", "phonopy, phonon density of states from given force constants (44 atoms): 4 s on 4 vCPUs (AMD EPYC).", "phonopy, phonon dispersion from given force constants (44 atoms): 3 s on 4 vCPUs (AMD EPYC).", "Together these used 149 vCPU-hours."]}}